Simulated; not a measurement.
{"formula": "YBO2Te", "space_group": "Cmc2_1", "property": "piezoelectric response", "method": {"name": "r²SCAN, from the Berry phases and stresses of strained cells, the Born charges and the vibrations at Γ, at 0 K", "program": "dft", "known_error": "In our tests of r²SCAN on three crystals like wurtzite, d₃₃ was 2 to 20% from the measured one, and a soft crystal's coefficients, or those whose electrons' and atoms' parts largely cancel, can be much further off."}, "notes": ["The coefficients are the independent ones of one domain, in Voigt's notation, with x along a and y in the plane of a and b. e is for a held strain, and d for a free crystal. Both change sign in the inverted crystal.", "The values leave out spin–orbit coupling.", "The remaining notes are on the crystal's structure and ground state.", "The gap in r²SCAN is typically 20 to 30% too narrow, by our tests."], "caution": "Some of these results are doubtful; see the notes after them.", "values": {"largest_longitudinal_e_C_per_m2": 0.07, "largest_longitudinal_d_pC_per_N": 0.3, "largest_shear_d_pC_per_N": 1.2, "size_of_hydrostatic_d_pC_per_N": 0.8, "largest_longitudinal_g_mV_m_per_N": 3.5, "largest_thickness_coupling_k2_percent": 0.0, "largest_shear_thickness_coupling_k2_percent": 0.0, "largest_clamped_film_e31f_C_per_m2": 0.05, "largest_harvesting_figure_GPa": 0.05, "e_C_per_m2": {"e15": 0.0, "e24": 0.03, "e31": 0.03, "e32": -0.05, "e33": -0.07}, "d_pC_per_N": {"d15": 0.1, "d24": 0.8, "d31": 0.4, "d32": -0.8, "d33": -0.3}, "elastic_constants_GPa": {"C11": 113, "C12": 13.0, "C13": 13.8, "C22": 54.8, "C23": 22.2, "C33": 173, "C44": 36.5, "C55": 15.2, "C66": 1.6}}, "structure": {"cell": {"a": 6.101, "b": 16.483, "c": 4.229}, "sites": [["Y", "4a", 0, 0.1783, 0], ["B", "4a", 0, 0.0403, 0.4151], ["O", "4a", 0, 0.0308, 0.0871], ["O", "4a", 0, 0.1164, 0.5153], ["Te", "4a", 0, 0.3227, 0.5057]], "relaxed_in": "r²SCAN", "starting_structure": "a guess, made by putting other elements into another crystal's structure, and relaxing or resizing it with learned potentials"}, "ground_state": {"method": "r²SCAN", "program": "dft", "energy_above_hull_meV_per_atom": 0, "magnetic_order": "none"}, "notes_on_the_results": {"notes": ["The longitudinal e is largest in size along c, at −0.07 C/m². Of that, +0.21 comes from the electrons with the atoms held, and −0.28 from the atoms' shifts, to which the vibration at 211 cm⁻¹ (48% O, 33% Y and 20% B, by kinetic energy) gives −0.45.", "A plate's most nearly longitudinal thickness vibration has a coupling k² of under 0.1%, however the plate is cut. A shear thickness vibration's k² is under 0.1% in any cut.", "In a film that its substrate holds in the plane, the transverse coefficient e₃₁,f, which is the charge on its faces for a stretch in the plane, is up to 0.05 C/m² in size, with the film's normal along (x, y, z) = (0.00, 0.83, 0.56). With that normal, e₃₁,f is −0.05 C/m² for a stretch along (x, y, z) = (0.00, −0.56, 0.83), against +0.02 for one across that. Of the −0.05, +0.18 comes from the electrons with the atoms held, and −0.23 from the atoms' shifts, to which the vibration at 1452 cm⁻¹ (72% B and 28% O, by kinetic energy) gives −0.27. The harvesting figure e₃₁,f²/ε is under 0.1 GPa.", "In size, the largest longitudinal d is 0.3 pC/N, along c. The largest voltage coefficient g of a plate with electrodes on its faces, which is d over the free crystal's permittivity, both along its normal, is 3.5 mV m/N, along c. The largest shear coefficient of any cut is 1.2 pC/N in size, with the field along c, and the shear in the plane normal to the field. The hydrostatic coefficient, which is the polarisation that an equal pressure on all sides gives, is 0.8 pC/N in size. For a field along the polar axis, in whichever sense gives the larger result, the least of the three principal strain coefficients is −0.4 pC/N. That is no further from zero than its error of 0.8 pC/N, so its sign isn't settled.", "No total e here reaches 0.1 C/m², and two programs' values can differ by 0.02 C/m², so e and the figures that follow from it are rough."]}, "run_times": {"this_property": ["r²SCAN DFPT Γ-point phonons, permittivity and Born charges with their ground state (10 atoms, 80 k-points, further k-points of its own for the field's response): 40 s on 16 vCPUs (AMD EPYC).", "r²SCAN single point with Berry-phase polarisation, 7 runs (10 atoms, 96 k-points): 14 to 19 s each on 4 vCPUs (AMD EPYC), summing to 1.9 min.", "Together these used 18 vCPU-minutes."]}}